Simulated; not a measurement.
{"formula": "Ti4TaMn5", "space_group": "P4/mmm", "property": "magnetocrystalline anisotropy and orbital moments", "method": {"name": "r²SCAN with spin–orbit coupling, in the projected form, by second variation, summed by tetrahedra", "program": "dft", "known_error": "On 20 ferromagnetic metals in our tests, given their measured structures and orders, it had the measured easy direction for 16 and the anisotropy constant within a factor of two for 10, but another order can reverse its sign. r²SCAN has no unique form for spins that can tilt. On 60 random magnets with small cells, in the DFT code but with smearing, older PAW data and coarser k-meshes, the spin–orbit part in its multicollinear form, which we trust less, differed from the projected form's by a median of 21%, and had the other sign for 6. In the projected form, second variation came within 10% of self-consistent runs for 56 of the 58 of those that had both."}, "notes": ["With so heavy an element, second variation can be a third off a self-consistent result.", "The anisotropy is for 0 K, and includes the dipolar energy. We haven't tested the orbital moments against measurements.", "An element's sites are numbered as they come in the structure.", "The remaining notes are on the crystal's structure and ground state.", "r²SCAN can give a metal moments that are too large, or that the real one lacks, and can choose the wrong order."], "caution": "The crystal's structure or ground state is in some doubt; see the notes after the results.", "values": {"anisotropy_constant_MJ_per_m3": -0.57, "anisotropy_energy_meV_per_magnetic_atom": -0.16, "easy_plane_at_right_angles_to": "c", "direction_is_clear_of_the_k_point_error": true, "field_that_turns_it_out_of_the_plane_T": 4.4, "spin_magnetisation_T": 0.32, "orbital_moments_μB": {"spins along c": {"Ti1": -0.012, "Ti2": -0.009, "Ta": -0.019, "Mn1": 0.01, "Mn2": 0.007, "Mn3": 0.006}, "spins along a": {"Ti1": -0.015, "Ti2": -0.01, "Ta": -0.017, "Mn1": 0.011, "Mn2": 0.005, "Mn3": 0.008}}}, "structure": {"cell": {"a": 3.026, "c": 15.196}, "sites": [["Ti", "2g", 0, 0, 0.1945], ["Ti", "2g", 0, 0, 0.4042], ["Ta", "1a", 0, 0, 0], ["Mn", "1d", 0.5, 0.5, 0.5], ["Mn", "2h", 0.5, 0.5, 0.1002], ["Mn", "2h", 0.5, 0.5, 0.2998]], "relaxed_in": "r²SCAN", "starting_structure": "a calculated one from the Alexandria database"}, "ground_state": {"method": "r²SCAN", "program": "dft", "energy_above_hull_meV_per_atom": 3, "magnetic_order": "ferrimagnetic", "kind_of_order_is_decided_in_this_method": false}, "notes_on_the_results": {"notes": ["Spin–orbit coupling is added to the collinear state by second variation. In r²SCAN the spin moments within atomic spheres are Ti1 −0.57, Ti2 −0.77, Ta −0.18, Mn1 1.53, Mn2 0.46, Mn3 2.77 μB. The magnetic atoms are taken to be those of Mn1 and Mn3.", "The spins lie in the plane at right angles to c. Along c they cost 0.164 meV per magnetic atom more, so K = −0.57 MJ/m³, to within about 0.05 from the k-points and how they are summed.", "In meV per magnetic atom, the energy along a less that along c is made of −0.122 from spin–orbit coupling in second variation with smearing, −0.023 from removing the smearing and −0.018 from the dipolar fields between the atoms (without a sample's shape). Half the change in each element's spin–orbit energy is Ti +0.005, Ta −0.083, Mn −0.033. That splits what two elements cause together equally between them, and would add up to the first part if second order were exact.", "Orbital moments are means over a site's atoms, projected on orthogonalised (Löwdin) atomic orbitals, in second variation, and positive where parallel to the atom's spin.", "As a magnet it has no easy axis, and so no magnetic hardness.", "The dipolar part is summed over the spin density of the run without spin–orbit coupling. It leaves out each atom's field on itself, taking an atom to be all the points that lie nearest to it. With touching spheres as the atoms, it would be −0.017 meV per magnetic atom, in place of −0.018.", "In its projected form, r²SCAN sees the spin density only along the direction that is being tested, so a tilt of the spins away from that direction has no exchange field.", "The finest k-mesh has 7,776 points. The directions' energies are summed on it by tetrahedra, which have no smearing but converge more slowly with the k-mesh. The density, the spin and orbital moments and the elements' shares have a Gaussian smearing of 0.1 eV. The PAW data and the cutoff, of 528 eV, are the defaults of the DFT code.", "The remaining notes are on the crystal's structure and ground state.", "The magnetic order is undecided, since the lowest states are too close to rank with confidence."]}, "run_times": {"this_property": ["r²SCAN single point (10 atoms, 288 k-points, spin-polarised): 50 s on 4 vCPUs (Intel Xeon).", "NumPy and SciPy, dipolar sum over the spin density: 8 s on 4 vCPUs (Intel Xeon).", "r²SCAN single point with force-theorem magnetic anisotropy, continued from the converged state, 2 runs (10 atoms, 288 k-points, spin-polarised): 5.3 min (2,304-point k-mesh for the non-self-consistent bands) and 10 min (7,776-point k-mesh for the non-self-consistent bands) on 4 vCPUs (Intel Xeon).", "Together these used 67 vCPU-minutes."]}}